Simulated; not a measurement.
{"formula": "CoSb3", "space_group": "Im-3", "property": "relaxed structure and ground state", "method": {"name": "BLYP", "program": "dft", "in_general": "The crystal is relaxed with density functional theory in a plane-wave PAW code, using BLYP, a GGA functional, with spin. DFT starts from a learned potential's guess (PET-MAD or PET-OMat) where that lies near the starting structure, and from the starting structure too where the guess goes far. A few collinear magnetic orders are tried wherever a moment survives, and the relaxation keeps the starting symmetry unless such an order lowers it. All this is at 0 K, for perfectly ordered crystals, without zero-point energy, spin–orbit coupling, a Hubbard U or long-range dispersion forces."}, "values": {"volume_Å3_per_atom": 25.37, "density_g_per_cm3": 6.94, "formation_energy_eV_per_atom": -0.049, "band_gap_eV": 0.0, "magnetic_order": "none"}, "structure": {"cell": {"a": 9.329}, "sites": [["Co", "8c", 0.25, 0.25, 0.25], ["Sb", "24g", 0, 0.1582, 0.3338]], "relaxed_in": "BLYP", "starting_structure": "a measured one from the Crystallography Open Database", "before_relaxation": {"space_group": "Im-3", "cell": {"a": 9.035}, "sites": [["Co", "8c", 0.25, 0.25, 0.25], ["Sb", "24g", 0, 0.1602, 0.3351]]}}, "measured": ["Measured at an unlisted temperature: a = 9.035 Å (Acta Chemica Scandinavica A 28, 99, 1974; COD 9015513). The relaxed volume is 10.1% larger. In the measured cell, the relaxed fractional coordinates put every atom within 0.03 Å of its measured place."], "notes_on_the_results": {"notes": ["Relaxed CoSb₃: space group Im-3, 16 atoms in the primitive cell, 25.37 Å³ per atom, 6.94 g/cm³", "Neighbours: Co has 6 Sb at 2.60 Å [octahedron, angles 86 to 94°]. Sb has 2 Co at 2.60 Å (127° apart) and 2 Sb at 2.95 and 3.10 Å.", "Formation energy: −0.049 eV per atom, from ferromagnetic hcp Co (space group P6_3/mmc) and rhombohedral Sb (space group R-3m).", "Magnetism: no moments. No lower state came from starting with parallel spins.", "Band gap (BLYP): none, or under 0.05 eV, as the valence and conduction bands touch or nearly do. The density of states at the Fermi level, averaged over about 0.1 eV, is under 0.02 per eV per atom."]}, "run_times": {"this_calculation": ["BLYP single point, 5 runs (16 atoms): from 7 s (5×5×5 k-mesh, light settings) to 39 s (5×5×5 k-mesh, spin-polarised, light settings) on 4 vCPUs, summing to 1.9 min.", "BLYP relaxation (16 atoms, 5×5×5 k-mesh, 6 steps): 20 s on 16 vCPUs (Intel Xeon).", "BLYP single point with band energies, 2 runs (16 atoms, 5×5×5 k-mesh): 20 s (bands at 2 k-points) and 54 s (bands at 35 k-points) on 4 vCPUs (AMD EPYC).", "BLYP single point with band energies (16 atoms, 5×5×5 k-mesh, bands at 133 k-points): 19 s on 16 vCPUs (AMD EPYC).", "Together these used 23 vCPU-minutes."]}}